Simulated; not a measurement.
{"molecule": "VBr4", "what": "How vanadium tetrabromide ionises, takes up an electron and breaks into ions, in the gas", "formula": "Br4V", "about": "Each species is calculated as one molecule in vacuum, in its lowest form found. Molecules are chosen to fill series, and some have never been made.", "series": ["The ions of MBr4, in the gas", "The ions of VX4, in the gas", "The ions of VBrₙ, in the gas", "Ions by the loss of Br from MBr4, in the gas", "Ions by the loss of X from VX4, in the gas", "Ions by the loss of Br from VBrₙ, in the gas"], "method": {"program": "PySCF 2.15.1, with density fitting. Our own code converges most of its orbitals, by direct minimisation, moves the atoms, and does some of its sums in a faster order.", "structures": "Relaxed in ωB97X-D3(BJ) and def2-TZVP (def2-SVP on C and H past 12 atoms), with core potentials beyond Kr, and with diffuse s and p functions for an anion. Differences of its forces gave the harmonic vibrations. Hirshfeld's charges and spins rest on spherical, spin-restricted Hartree–Fock atoms in their ground configurations, with fractional fillings.", "search": "A neutral's shapes, conformers and spins were searched with the learned potential OrbMol-v2, and then with DFT. Each ion was relaxed in its likely spins, first in def2-SVP, from the neutral's structure, from forms that the potential proposed and, with up to 8 atoms, from stretched and bent ones. It's the lowest form that any start reached, even if its bonds changed. Other isomers weren't searched for, and may lie lower.", "energies": "Differences of single points on those structures, with all electrons and scalar relativity (X2C), in x2c-TZVPPall with diffuse s, p and d functions (on H, x2c-TZVPall with a diffuse s). Each electronic state is the lowest found in ωB97X-D3(BJ), and the other methods start from it. Open shells are unrestricted, and so is a singlet where that was found to lower it. The main method is ωB97M-V, whose VV10 term is added after convergence, and B2GP-PLYP is a double hybrid. Each species has the spin that is lowest in ωB97M-V, unless all three other functionals put another lower. PBE0, and r²SCAN more so, tend to spread a hole or an extra electron too widely, which makes such ions too stable. An anion counts only if it holds its electron, in ωB97M-V and at its own structure, since the energy of one that doesn't depends on the basis.", "CCSD(T)": "On BHandHLYP's determinant of the same state, in x2c-QZVPPall with diffuse s to f functions (on H, x2c-TZVPPall with diffuse s and p). The empty orbitals are cut to the natural ones with fillings over about 10⁻⁴, and MP2 adds the rest. The valence is correlated, with the outer core of groups 1 to 12 and the filled d shell of groups 13 and 14. It isn't extrapolated to a complete basis.", "shared_terms": "Every method's value includes the same spin–orbit shift, from two-component X2C with Boettger's screening, in a split-valence basis, with 30% exact and 70% non-collinear Slater exchange, whose spin part is scaled where a transition metal's spin would otherwise change. In tests that scaling itself lowered a state by up to 0.14 eV (2% of an ionisation energy), and which states had it isn't recorded. The shift can also miss much of a degenerate level's lowering, which matters most in small radicals of heavy metals. Adiabatic values and thresholds are for 0 K, with the same unscaled zero-point energies. Vertical ones have none. An affinity is positive where the anion lies below the neutral.", "neutrals_whose_search_was_refined_in_PBE0-D3(BJ)_in_dft": ["VBr4", "VBr3"]}, "checks_against_measurements": ["On 24 measured vertical ionisation energies of transition metals' compounds (d⁰ and d¹⁰ halides and oxides, metallocenes and two carbonyls), ωB97M-V is off by a mean of 0.22 eV (2.3%), which passes the limit of 5% that was set beforehand, as do its trends. It had no case like this one, so this counts as unchecked.", "On 23 measured adiabatic ionisation energies of transition metals' compounds (small oxides, carbonyls, Cp compounds and three monofluorides), ωB97M-V is off by a mean of 0.22 eV (2.9%), which passes the limit of 5% that was set beforehand, as do its trends. It had no case like this one, so this counts as unchecked.", "On 36 measured adiabatic electron affinities of transition metals' compounds (mostly oxides and carbonyls, with only two halides), ωB97M-V is off by a mean of 0.20 eV (9.8%), which passes the limit of 12% that was set beforehand, as do its trends. It had no case like this one, so this counts as unchecked.", "On 14 measured vertical detachment energies (two thirds of them of metal halides' closed-shell anions), ωB97M-V is off by a mean of 0.13 eV (2.7%), but that is too few to judge. It gave no value for 1 more. Its mean signed error is -2.0%, and its largest is 0.22 eV. Its differences between related molecules are 17% off, and 5 of the 5 that are clearly not zero have the right sign. The other methods' mean errors are PBE0-D3(BJ) 11.1% on 14, r²SCAN-D4 15.0% on 14, B2GP-PLYP-D3(BJ) 5.4% on 14, CCSD(T) 1.2% on 14.", "On 16 measured thresholds of dissociative ionisation (of halomethanes, three hydrides and three carbonyls), ωB97M-V is off by a mean of 0.25 eV (2.1%), which passes the limit of 3% that was set beforehand, as do its trends. It had no case like this one, so this counts as unchecked.", "Vertical affinities and the other thresholds have no check of their own."], "check_of_the_search": "120 of these molecules, of up to 25 atoms, were drawn at random and calculated again from other starts, with twice the search. Of 63 main-group ones, 59 kept their ionisation energies and adiabatic affinity within 0.05 eV (about 0.5% of an ionisation energy), and in 1 a value changed by over 0.2 eV or only one search found the ion. Of 57 with a transition metal, 54 kept their ionisation energies and adiabatic affinity within 0.05 eV (about 0.5% of an ionisation energy), and in none a value changed by over 0.2 eV or only one search found the ion.", "check_in_a_second_code": "Psi4 1.11 repeated ωB97M-V's single points for 56 small molecules drawn at random, from its own first guess and with no search for the electronic state. Of 99 adiabatic ionisation energies and affinities, 88 agree within 0.02 eV (about 0.2% of an ionisation energy, or 1% of an affinity), and 9 differ by over 0.1 eV. In 8 of those Psi4's total energies are the higher, as they would be if it stopped in a higher state. The median difference is 0.3 meV. ", "doubts": ["Some of these results are doubtful; see the notes after them."], "ionisation": {"vertical_ionisation_energy": {"eV": {"ωB97M-V": 9.24, "PBE0-D3(BJ)": 8.88, "r²SCAN-D4": 8.35, "B2GP-PLYP-D3(BJ)": 7.56, "CCSD(T)": 8.37}, "agreement": "They agree on its sign, and span 1.68 eV (18% of ωB97M-V's).", "of_which_eV": {"spin–orbit": -0.02}}, "adiabatic_ionisation_energy": {"eV": {"ωB97M-V": 9.07, "PBE0-D3(BJ)": 8.78, "r²SCAN-D4": 8.34, "B2GP-PLYP-D3(BJ)": 7.67, "CCSD(T)": 8.39}, "agreement": "They agree on its sign, and span 1.40 eV (15% of ωB97M-V's).", "of_which_eV": {"zero-point": 0.02, "spin–orbit": -0.01}}, "the_ion's_relaxation_from_the_neutral's_structure_in_ωB97M-V_eV": -0.19, "the_orbital_that_is_emptied_in_ωB97M-V": {"percent_on": {"V 3d": 68, "Br 4p": 29}, "rms_radius_Å": 1.5, "without_that_electron_it_is_a": "singlet"}}, "attachment": {"vertical_electron_affinity": {"eV": {"ωB97M-V": 3.92, "PBE0-D3(BJ)": 3.61, "r²SCAN-D4": 3.2, "B2GP-PLYP-D3(BJ)": 3.14, "CCSD(T)": 3.44}, "agreement": "They agree on its sign, and span 0.78 eV (20% of ωB97M-V's).", "of_which_eV": {"spin–orbit": -0.01}}, "adiabatic_electron_affinity": {"eV": {"ωB97M-V": 4.38, "PBE0-D3(BJ)": 4.04, "r²SCAN-D4": 3.64, "B2GP-PLYP-D3(BJ)": 3.57, "CCSD(T)": 3.86}, "agreement": "They agree on its sign, and span 0.81 eV (18% of ωB97M-V's).", "of_which_eV": {"zero-point": 0.02, "spin–orbit": -0.01}}, "anion's_vertical_detachment_energy": {"eV": {"ωB97M-V": 4.72, "PBE0-D3(BJ)": 4.32, "r²SCAN-D4": 3.84, "B2GP-PLYP-D3(BJ)": 3.82, "CCSD(T)": 4.12}, "agreement": "They agree on its sign, and span 0.90 eV (19% of ωB97M-V's).", "of_which_eV": {"spin–orbit": -0.02}}, "the_ion's_relaxation_from_the_neutral's_structure_in_ωB97M-V_eV": -0.44, "the_extra_electron's_orbital_in_the_relaxed_anion_in_ωB97M-V": {"percent_on": {"V 3d": 72, "Br 4p": 26}, "rms_radius_Å": 1.5, "without_that_electron_it_is_a": "doublet"}}, "breaking": {"a_threshold_is": "The least energy that an electron has to bring, for two parts at rest in their lowest forms. An ion can appear later than that, since no barrier or rate of breaking is calculated, and attachment happens only at the molecule's resonances, which aren't calculated either. A negative threshold means that the step gives out energy. To break a bond into neutrals or an ion pair, an electron usually has to excite the molecule first, which can take several eV more than the energy given. Only the breaks that are listed were calculated, and another, such as one within a ligand or the loss of H2 or HX, may need less.", "breaks": [{"parts": [{"species": "VBr3", "name": "vanadium tribromide", "spins": {"VBr3": "triplet", "VBr3⁺": "doublet", "VBr3⁻": "quartet"}, "in_ωB97M-V_eV": {"adiabatic ionisation energy": 9.2, "adiabatic electron affinity": 3.33}}, {"species": "Br", "name": "bromine atom", "spins": {"Br": "doublet", "Br⁺": "triplet", "Br⁻": "singlet"}, "in_ωB97M-V_eV": {"adiabatic ionisation energy": 11.71, "adiabatic electron affinity": 3.23}}], "thresholds": [{"bond dissociation energy at 0 K": "VBr4 → VBr3 + Br", "eV": {"ωB97M-V": 2.11, "PBE0-D3(BJ)": 2.43, "r²SCAN-D4": 2.88, "B2GP-PLYP-D3(BJ)": 3.05, "CCSD(T)": 2.65}, "agreement": "They agree on its sign, and span 0.94 eV (45% of ωB97M-V's).", "of_which_eV": {"zero-point": -0.04, "spin–orbit": -0.15}}, {"dissociative ionisation": "e⁻ + VBr4 → VBr3⁺ + Br + 2 e⁻", "eV": {"ωB97M-V": 11.31, "PBE0-D3(BJ)": 11.36, "r²SCAN-D4": 11.39, "B2GP-PLYP-D3(BJ)": 11.32, "CCSD(T)": 11.29}, "agreement": "They agree on its sign, and span 0.10 eV (1% of ωB97M-V's).", "of_which_eV": {"zero-point": -0.03, "spin–orbit": -0.16}, "dissociation_energy_of_VBr4⁺_into_these_in_ωB97M-V_eV": 2.24}, {"dissociative ionisation": "e⁻ + VBr4 → VBr3 + Br⁺ + 2 e⁻", "eV": {"ωB97M-V": 13.82, "PBE0-D3(BJ)": 14.18, "r²SCAN-D4": 14.69, "B2GP-PLYP-D3(BJ)": 14.73, "CCSD(T)": 14.32}, "agreement": "They agree on its sign, and span 0.91 eV (7% of ωB97M-V's).", "of_which_eV": {"zero-point": -0.04, "spin–orbit": -0.2}, "dissociation_energy_of_VBr4⁺_into_these_in_ωB97M-V_eV": 4.75}, {"dissociative attachment": "e⁻ + VBr4 → VBr3⁻ + Br", "eV": {"ωB97M-V": -1.23, "PBE0-D3(BJ)": -0.66, "r²SCAN-D4": 0.04, "B2GP-PLYP-D3(BJ)": -0.14, "CCSD(T)": -0.43}, "agreement": "They leave its sign open, as one is within 0.05 eV of zero, and span 1.27 eV (103% of ωB97M-V's).", "of_which_eV": {"zero-point": -0.05, "spin–orbit": -0.14}, "dissociation_energy_of_VBr4⁻_into_these_in_ωB97M-V_eV": 3.15}, {"dissociative attachment": "e⁻ + VBr4 → VBr3 + Br⁻", "eV": {"ωB97M-V": -1.12, "PBE0-D3(BJ)": -0.83, "r²SCAN-D4": -0.45, "B2GP-PLYP-D3(BJ)": -0.18, "CCSD(T)": -0.61}, "agreement": "They agree on its sign, and span 0.94 eV (84% of ωB97M-V's).", "of_which_eV": {"zero-point": -0.04, "spin–orbit": 0.01}, "dissociation_energy_of_VBr4⁻_into_these_in_ωB97M-V_eV": 3.26}, {"ion pair": "e⁻ + VBr4 → VBr3⁺ + Br⁻ + e⁻", "eV": {"ωB97M-V": 8.08, "PBE0-D3(BJ)": 8.1, "r²SCAN-D4": 8.06, "B2GP-PLYP-D3(BJ)": 8.08, "CCSD(T)": 8.03}, "agreement": "They agree on its sign, and span 0.07 eV (1% of ωB97M-V's).", "of_which_eV": {"zero-point": -0.03, "spin–orbit": -0.01}}]}], "notes": ["In ωB97M-V the lowest dissociative ionisation here is e⁻ + VBr4 → VBr3⁺ + Br + 2 e⁻, at 11.31 eV. It's the lowest in the other methods too.", "In ωB97M-V the lowest dissociative attachment here is e⁻ + VBr4 → VBr3⁻ + Br, at -1.23 eV. Another is lower in PBE0-D3(BJ), r²SCAN-D4, B2GP-PLYP-D3(BJ) and CCSD(T)."]}, "structures": [{"species": "VBr4", "spin": "doublet", "⟨S²⟩_in_ωB97M-V": 0.77, "in_ωB97X-D3(BJ)": {"parts": [{"part": "V", "count": 1, "Hirshfeld_charge_e": 0.23, "Hirshfeld_spin": 0.97}, {"part": "Br", "count": 4, "distances_Å": {"V–Br": 2.26}, "Hirshfeld_charge_e": -0.06, "Hirshfeld_spin": 0.01}], "angles_degrees": {"Br–V–Br": [108, 110]}, "zero_point_energy_eV": 0.115, "harmonic_wavenumbers_cm⁻¹": "52 77 82 82 96 251 394 394 426", "atoms_Å": "V 0.000 0.000 0.000; Br 0.451 -2.047 -0.844; Br -2.206 0.201 0.448; Br 0.636 1.528 -1.540; Br 1.120 0.316 1.938"}}, {"species": "VBr4⁺", "spin": "singlet", "spins_relaxed": ["singlet", "triplet"], "starts_relaxed": {"by the learned potential": 40, "by DFT": 16}, "in_ωB97X-D3(BJ)": {"parts": [{"part": "V", "count": 1, "Hirshfeld_charge_e": 0.3}, {"part": "Br", "count": 4, "distances_Å": {"V–Br": 2.187}, "Hirshfeld_charge_e": 0.17}], "angles_degrees": {"Br–V–Br": [109, 110]}, "zero_point_energy_eV": 0.136, "harmonic_wavenumbers_cm⁻¹": "90 91 110 110 111 283 464 465 465", "atoms_Å": "V 0.000 0.000 0.000; Br -0.368 -2.118 -0.403; Br -1.833 0.932 0.745; Br 0.625 0.997 -1.843; Br 1.581 0.192 1.499"}}, {"species": "VBr4⁻", "spin": "triplet", "⟨S²⟩_in_ωB97M-V": 2.02, "spins_relaxed": ["singlet", "triplet"], "starts_relaxed": {"by the learned potential": 24, "by DFT": 15}, "in_ωB97X-D3(BJ)": {"parts": [{"part": "V", "count": 1, "Hirshfeld_charge_e": 0.16, "Hirshfeld_spin": 1.85}, {"part": "Br", "count": 4, "distances_Å": {"V–Br": 2.375}, "Hirshfeld_charge_e": -0.29, "Hirshfeld_spin": 0.04}], "angles_degrees": {"Br–V–Br": [109, 110]}, "zero_point_energy_eV": 0.097, "harmonic_wavenumbers_cm⁻¹": "55 56 78 79 79 208 337 338 338", "atoms_Å": "V 0.000 0.000 0.000; Br 0.490 -2.170 -0.831; Br -2.334 0.185 0.401; Br 0.660 1.629 -1.597; Br 1.183 0.354 2.028"}}], "notes_on_the_results": {"doubts": ["ωB97M-V is 0.86 eV from CCSD(T) for the vertical ionisation energy (and over 0.35 eV for the vertical electron affinity, the adiabatic electron affinity, the anion's vertical detachment energy, the adiabatic ionisation energy and 4 thresholds), so the main value is unsure.", "CCSD(T) is unsure, since its triples move it by 1.47 eV for e⁻ + VBr4 → VBr3⁻ + Br (and over 0.6 eV for the vertical electron affinity, the adiabatic electron affinity, the adiabatic ionisation energy, the anion's vertical detachment energy, the vertical ionisation energy and 3 more thresholds).", "The double hybrid lies 0.79 eV outside the other functionals' range for the vertical ionisation energy (and over 0.6 eV for the adiabatic ionisation energy). Either side may be wrong, as where one determinant describes a species badly.", "In B2GP-PLYP-D3(BJ), VBr3 slid away from the electronic state that it started in."]}, "run_times": ["ωB97X-D3(BJ) relaxations of a neutral species, with its vibrations, and its single points in four functionals and with spin–orbit coupling, and its ions at that structure, its Hartree–Fock orbitals and its dipole in small fields, in PySCF (5 atoms): 1,688 s on 8 vCPUs (Intel Xeon).", "CCSD(T) in a quadruple-zeta basis, in PySCF, 12 runs (4 to 5 atoms): 336 to 3,322 s each on 16 vCPUs (AMD EPYC, Intel Xeon).", "search over the ions' shapes, conformers and spins, with the learned potential OrbMol-v2, 2 runs (4 to 5 atoms): 18 to 34 s each on 4 vCPUs (AMD EPYC).", "ωB97X-D3(BJ) relaxations of a cation, with its vibrations, and its single points in four functionals and with spin–orbit coupling, in PySCF (5 atoms): 2,168 s on 8 vCPUs (AMD EPYC).", "ωB97X-D3(BJ) relaxations of an anion, with its vibrations, and its single points in four functionals and with spin–orbit coupling, in PySCF (5 atoms): 3,197 s on 8 vCPUs (AMD EPYC).", "ωB97X-D3(BJ) relaxations of a neutral species, with its vibrations, and its single points in four functionals and with spin–orbit coupling, and its ions at that structure, its Hartree–Fock orbitals and its dipole in small fields, in PySCF, 2 runs (1 to 4 atoms): 18 to 2,724 s each on 4 vCPUs (AMD EPYC).", "ωB97X-D3(BJ) relaxations of a cation, with its vibrations, and its single points in four functionals and with spin–orbit coupling, in PySCF, 2 runs (1 to 4 atoms): 17 to 1,600 s each on 4 vCPUs (AMD EPYC).", "ωB97X-D3(BJ) relaxations of an anion, with its vibrations, and its single points in four functionals and with spin–orbit coupling, in PySCF, 2 runs (1 to 4 atoms): 22 to 3,067 s each on 4 vCPUs (AMD EPYC).", "CCSD(T) in a quadruple-zeta basis, in PySCF, 3 runs (1 atoms): 13 to 16 s each on 4 vCPUs (AMD EPYC)."]}